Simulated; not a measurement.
{"formula": "Co2Pd9Pt", "space_group": "P4/mmm", "property": "Bader charges", "method": {"name": "r²SCAN, with Bader's analysis of the density", "program": "our DFT code", "known_error": "In our tests on over 100 crystals, our DFT code's and VASP's mean charges of an element differed by 0.01 e in the median, and by about 0.3 e at most, in perchlorates, where our DFT code's match a calculation with all the electrons."}, "notes": ["Sites are numbered by element in the order of the structure's list, and are given only where an element's atoms differ by 0.05 e or more.", "A Bader charge is not an oxidation state: in a salt it's usually smaller, and in an alloy it also counts how the atoms share the space.", "Our own script averages the atoms' charges, and gives any maximum of the density on a bond between two like atoms of a non-metal or metalloid to those atoms.", "Electrons between the atoms, as in an electride, count as an atom's unless the density has a maximum there.", "The values leave out spin–orbit coupling.", "The remaining notes are on the crystal's structure and ground state.", "r²SCAN puts the magnetic metals Cr, Fe and Co too low in energy beside many of their compounds, so one that has been made can seem unstable, most of all where that element is among its competing phases.", "r²SCAN can give a metal moments that are too large, or that the real one lacks, and can choose the wrong order."], "structure": {"cell": {"a": 3.865, "c": 11.655}, "sites": [["Co", "2g", 0, 0, 0.3344], ["Pd", "1c", 0.5, 0.5, 0], ["Pd", "2e", 0, 0.5, 0.5], ["Pd", "2h", 0.5, 0.5, 0.3368], ["Pd", "4i", 0, 0.5, 0.1731], ["Pt", "1a", 0, 0, 0]], "relaxed_in": "r²SCAN", "starting_structure": "a calculated one from the Alexandria database"}, "values": {"mean_charges_e": {"Co": 0.61, "Pd": -0.11, "Pt": -0.25}, "charges_of_unlike_sites_e": {"Pd1": 0.05, "Pd2": -0.19, "Pd3": -0.18, "Pd4": -0.07}, "mean_basin_volumes_Å3": {"Co": 11.0, "Pd": 15.0, "Pt": 17.0}}, "ground_state": {"method": "r²SCAN", "program": "our DFT code", "energy_above_hull_meV_per_atom": 31, "magnetic_order": "ferromagnetic"}, "run_times": {"this_property": ["Our DFT code, r²SCAN single point with Bader charges (12 atoms, 648 k-points, spin-polarised): 69 s on 16 vCPUs (Intel Xeon)."]}}